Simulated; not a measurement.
{"formula": "Pt2Bi3Te", "space_group": "P-3m1", "property": "electric field gradients and quadrupole couplings", "method": {"name": "r²SCAN+rVV10", "program": "dft", "known_error": "These runs use's own PAW data, which differ from the ground state's."}, "notes": ["Spin–orbit coupling is left out, which can move the gradients at and beside Pt, Bi and Te. In our tests it moved some heavy elements' by next to nothing, and Bi's in Bi₂Se₃ by over half."], "caution": "Some of these results are doubtful; see the notes after them.", "values": {"sites": {"Pt1": {"Vzz_1e21_V_per_m2": -2.79, "asymmetry": 0.0}, "Pt2": {"Vzz_1e21_V_per_m2": -10.8, "asymmetry": 0.29}, "Bi": {"Vzz_1e21_V_per_m2": 11.5, "asymmetry": 0.34, "Vzz_axis": "at 68° to its shortest bond (to Pt)", "isotope": "209Bi", "quadrupole_coupling_size_MHz": 118, "highest_NQR_line_MHz": 19.4}, "Te": {"Vzz_1e21_V_per_m2": -10.4, "asymmetry": 0.0}}}, "structure": {"cell": {"a": 8.121, "c": 5.548}, "sites": [["Pt", "1a", 0, 0, 0], ["Pt", "3e", 0.5, 0, 0], ["Bi", "6i", 0.1637, 0.8363, 0.2691], ["Te", "2d", "1/3", "2/3", 0.7769]], "relaxed_in": "r²SCAN+rVV10", "starting_structure": "a calculated one from the Alexandria database"}, "ground_state": {"method": "r²SCAN+rVV10", "program": "dft", "energy_above_hull_meV_per_atom": 22, "magnetic_order": "none"}, "notes_on_the_results": {"notes": ["The gradients are for atoms at rest. Vzz is the tensor's principal value of largest size. A coupling is the size of eQVzz/h, for the isotope's tabulated quadrupole moment Q (Stone, IAEA, INDC(NDS)-0833, 2021, and for Bi arXiv:2503.19488). A site's number counts its element's sites in the structure's order.", "At Bi, a coarser mesh of k-points changes the gradient by 7%.", "By Löwdin's projections in the DFT code, Bi's p orbital along the axis of Vzz holds 1.00 electrons, and the two across it 1.05 each on average. These counts move charge from anions to cations, so they compare only between sites with like neighbours, and to about 0.03 electron. In our tests an imbalance of under 0.2 electron followed the gradient poorly.", "The gradient at Pt1 and Pt2 is what is left of large parts that cancel.", "At Pt1, Pt2 and Te, a coarser mesh of k-points may change the gradient by up to a quarter, or by 0.04 × 10²¹ V/m² where it is small.", "We haven't compared a gradient at Pt1 and Pt2 with measurement, so the known error doesn't cover it.", "The remaining notes are on the crystal's structure and ground state.", "Another structure of this formula, one built by analogy with a form of Pt₂Bi₃Sb, in space group P2_1, lies 14 meV per atom below the crystal."]}, "run_times": {"this_property": ["r²SCAN+rVV10 single point with electric field gradients (12 atoms, 768 k-points): 2.0 min on 4 vCPUs (Intel Xeon).", "r²SCAN+rVV10 single point with electric field gradients on a coarser k-mesh as a check (12 atoms, 288 k-points): 62 s on 4 vCPUs (Intel Xeon).", "r²SCAN+rVV10 single point (12 atoms, 252 k-points): 15 s on 16 vCPUs (AMD EPYC).", "Together these used 16 vCPU-minutes."]}}